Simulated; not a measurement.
{"formula": "MgPd2F8", "space_group": "C2/m", "property": "magnetic ordering temperature, exchange couplings and magnons", "method": {"name": "r²SCAN fit to collinear orders' energies, with a classical Monte Carlo", "program": "The DFT code and UppASD 6.0.2", "known_error": "On insulators in our tests, it came within a quarter of the measured ordering temperature for 8 of 17, and was mostly too high."}, "notes": ["These values belong to the calculated collinear order, which may well not be the real one, and another order would have others.", "The couplings are from the energies of collinear orders, with the relaxed crystal held. 16 runs were made, in cells of up to 22 atoms. The k-meshes have 32 to 64 points.", "The model leaves out anisotropy, which can hold a collinear order against a small gain.", "The Curie–Weiss temperature is much rougher than an ordering temperature, and can have the wrong sign where couplings compete.", "A coupling's neighbours are the number of such pairs that an atom of its first site has, on average.", "With the same couplings, quantum spins S would have mean-field and Curie–Weiss temperatures (S + 1)/S times as large as these classical ones.", "The remaining notes are on the crystal's structure and ground state.", "r²SCAN can choose the wrong magnetic order, or give one to a crystal that really has none."], "caution": "Some of these results are doubtful; see the notes after them.", "structure": {"cell": {"a": 9.028, "b": 6.631, "c": 4.541, "beta": 94.04}, "sites": [["Mg", "2a", 0, 0, 0], ["Pd", "4i", 0.3753, 0, 0.7499], ["F", "4i", 0.1622, 0, 0.7381], ["F", "4i", 0.404, 0, 0.2487], ["F", "8j", 0.1187, 0.2086, 0.2379]], "relaxed_in": "r²SCAN", "starting_structure": "a calculated one from the Alexandria database"}, "values": {"neel_temperature_K": null, "mean_field_temperature_K": 504, "curie_weiss_temperature_K": -492, "model_keeps_the_order": false, "magnon_bandwidth_meV": null, "mean_spins_with_what_they_induce_μB": {"Pd": 1.0}, "chief_couplings": [{"pair": "Pd–Pd", "distance_Å": 3.08, "neighbours": 1, "spins": "opposed", "J_meV": 1.4}, {"pair": "Pd–Pd", "distance_Å": 3.31, "neighbours": 1, "spins": "parallel", "J_meV": 0.9}, {"pair": "Pd–Pd", "distance_Å": 4.54, "neighbours": 2, "spins": "opposed", "J_meV": -64.8}, {"pair": "Pd–Pd", "distance_Å": 4.54, "neighbours": 2, "spins": "half opposed", "J_meV": 0.04}, {"pair": "Pd–Pd", "distance_Å": 4.69, "neighbours": 2, "spins": "half opposed", "J_meV": 0.03}, {"pair": "Pd–Pd", "distance_Å": 5.6, "neighbours": 4, "spins": "half opposed", "J_meV": -0.02}, {"pair": "Pd–Pd", "distance_Å": 6.63, "neighbours": 2, "spins": "opposed", "J_meV": -0.02}]}, "ground_state": {"method": "r²SCAN", "program": "dft", "energy_above_hull_meV_per_atom": 79, "magnetic_order": "antiferromagnetic", "kind_of_order_is_decided_in_this_method": false}, "notes_on_the_results": {"notes": ["They are fitted to E = −Σ J e·e over pairs of unit vectors, so a positive J favours parallel spins. There are 7 couplings, out to 6.6 Å, which take in those of longer bonds. The fit misses the energies by 0.01 meV per spin, where those energies span 130 meV per spin.", "All of one atom's couplings add up to: Pd +129 meV. In such a sum each counts as positive where it favours this order. In the model, parallel spins lie 128 meV per spin above this order, with the structure held.", "Cooled in UppASD, the model ends in a spiral or canted state, 0.53 meV per spin below this order. That gain is 0.8% of the cooled state's energy. In that state the Pd–Pd pairs at 3.08 Å that are opposed in this order have a mean cosine of +1.00, and the Pd–Pd pairs at 4.54 Å that are opposed in this order have a mean cosine of −0.50.", "In a classical Monte Carlo (UppASD) the cooled state orders at 31 K, against 504 K in mean field. Since that state isn't the collinear order that was calculated, only the mean-field figure, which is nearly the same for both, is given as a value. Its couplings of over a twentieth of the strongest join the spins only into chains. The Monte Carlo's figure then rests on what little holds the order together, and on the shape of the sample that was simulated, so it isn't given as a value. Whether and where the real crystal orders would also depend on quantum fluctuations and on the anisotropy, which is left out.", "The remaining notes are on the crystal's structure and ground state.", "The magnetic order is undecided, since a start with parallel spins from this structure ends lower.", "Relaxed from the crystal's structure, a start with parallel spins ends as low or lower, so the magnetic order is in doubt.", "Without a U, the gap in r²SCAN of a compound with moments on an open d shell can be several times too narrow."]}, "run_times": {"this_property": ["r²SCAN single point, 8 runs (22 atoms, spin-polarised): from 7 s to 10 s (both of those: 36 k-points) on 16 vCPUs (AMD EPYC), summing to 66 s.", "r²SCAN single point, 18 runs (spin-polarised): from 10 s (11 atoms, 64 k-points) to 19 s (22 atoms, 32 k-points) on 4 vCPUs (AMD EPYC), summing to 4.9 min.", "UppASD, classical Heisenberg Monte Carlo temperature scan with the model's ground state (4 spins and 28 couplings per cell, supercells of some thousands of spins): 36 s on 16 vCPUs (AMD EPYC).", "Together these used 47 vCPU-minutes."]}}